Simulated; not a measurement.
{"material": "amorphous SiO₂/largely crystalline HfO₂ with an oxide layer of 75% Lu and 25% Pm", "family": "dipole layers between amorphous silica and largely crystalline hafnia", "design": {"dopant": "Pm", "codopant": "Lu", "share": 75}, "added_cations_1e14_per_cm2": {"Lu": 5.44, "Pm": 1.81}, "method": "Learned potentials made this structure. NEP89 quenched the two films, and PET-MAD relaxed them, and then, with every mass set to 25 u, melted the middle of the stack at 5000 K, held it at 3200 K for 4.5 ps, cooled it to 1400 K in 9 ps and then to 100 K, and relaxed it. r²SCAN in our DFT code at 500 eV (PAW, Γ point, dipole correction) then relaxed it for up to 12 steps, towards 0.12 eV/Å. Atoms tagged 0 stayed where the potentials put them, and those tagged 2 moved as one body. The undoped stacks' and crystalline oxides' values were calculated beforehand in our DFT code, with the same PAW files. A threshold shift is the vacuum step of a blank, which is the same stack with a layer of HfO₂, less this stack's. The learned potential is poor for open 4f shells, so it melted La in place of Pm, and only the DFT relaxation tells the two apart. There Pm is trivalent, with its 4f electrons held in the core, so their levels are left out of the gap.", "check_against_measurements": "This method missed its check: for six elements, differences between mean shifts were 0.32 V off, where 0.25 was allowed and predicting no change gives 0.44. That supports a large change's direction, and not its size. The other quantities are unchecked. No measured shift was compared for Lu. No measured shift was compared for Pm.", "limits": "There is no silicon channel, gate metal or fixed charge, and the layer was put at the interface by hand. The potentials have no explicit long-range electrostatics. PET-MAD's energies favour large dipoles more than r²SCAN's do, so it probably exaggerates differences between layers. The slab's free faces can set its gap. The melt's height is fixed by an assumed volume for each oxide, which the added thickness mostly repeats.", "note": "This is one small glass. Its step scatters from glass to glass by 0.6 to 1.2 V, depending on the layer, so only the mean of many is a prediction. A state's shares are as our DFT code divides it among the atoms, and another division would give other shares.", "caution": "Some of these results are doubtful; see the notes after them.", "zero_of_the_shifts": "The blank only adds HfO₂ to HfO₂, which should shift nothing, yet its vacuum step lies 0.26 ± 0.05 V from that of the stack with no layer, for an unknown cause. So the zero of these shifts is unsure by about that much, and those from the blank were mostly more negative than the measured ones.", "threshold_shift_of_all_cells_V": {"mean": -0.288, "standard_error": 0.068, "cells": 128, "mean_from_the_stack_with_no_layer": -0.024}, "r2SCAN": {"vacuum_step_hafnia_less_silica_eV": -0.477, "slab_gap_eV": 4.171, "highest_filled_state_shares": {"Si": 0.03, "O": 0.95, "Hf": 0.0, "Lu": 0.01, "Pm": 0.01}, "lowest_empty_state_shares": {"Si": 0.01, "O": 0.48, "Hf": 0.5, "Lu": 0.01, "Pm": 0.0}, "threshold_shift_V": 0.08, "largest_force_left_eV_per_angstrom": 0.491, "dopants": {"Lu": {"effective_coordination_number": 5.14, "oxygen_bond_angstrom": 2.221, "share_of_its_oxygens_on_Si": 0.69, "share_of_its_oxygens_on_Hf": 0.42}, "Pm": {"effective_coordination_number": 6.01, "oxygen_bond_angstrom": 2.391, "share_of_its_oxygens_on_Si": 0.69, "share_of_its_oxygens_on_Hf": 0.46}}, "Si_O_Si_bridges": 36, "oxygens_on_one_Si": 24, "O_O_bonds": 0}, "structure_from_the_learned_potentials": {"cell_angstrom": [10.5, 10.5, 30.0], "elements": "Si O O Si Si Si Si O O Si Si O Si O O O O O O Si O O Si O O O O Si O Si O Si O O O O O O Si O O O Si O Si O Si Si O Si O Si Si O O Si O O O O O O O Si O Si O O O O O O O O O O Hf O O O O O O Hf Hf O Hf Hf Hf Hf O Hf O O Hf Hf Hf O O O O O O Hf Hf O O O O O O O Hf O O Hf O O O O O Hf O Hf O O O O O O O Hf O Hf O Hf Hf O O O Hf O Hf Hf O Lu O Lu Lu Lu O O O O O Lu O Pm O Lu O Pm O O", "tags": "11100111110010101000110110011010100010101011100001110010100110110111010111121121121111111211121121112122112111212211122121112212122112112111221111111111111111111111", "positions_angstrom": [[8.294, 2.29, 12.93], [0.862, 2.404, 11.397], [3.077, 1.864, 10.144], [3.596, 3.694, 6.58], [5.059, 10.08, 8.4], [9.592, 5.388, 10.689], [4.337, 7.378, 15.262], [0.229, 4.119, 16.776], [9.805, 10.316, 12.434], [4.08, 5.237, 11.462], [6.963, 6.134, 8.167], [6.933, 4.547, 8.458], [9.86, 9.503, 11.009], [4.485, 0.013, 5.189], [2.828, 4.239, 11.237], [4.47, 0.942, 7.704], [2.543, 10.152, 11.755], [0.477, 1.61, 7.847], [4.698, 9.013, 7.252], [1.615, 8.083, 7.039], [8.21, 5.66, 15.534], [10.176, 6.024, 9.308], [4.222, 6.594, 6.533], [0.152, 5.278, 11.849], [4.911, 5.272, 10.045], [10.227, 4.294, 7.189], [6.672, 10.283, 8.566], [3.58, 0.504, 10.839], [3.138, 2.098, 13.194], [5.058, 1.201, 6.186], [8.212, 1.971, 11.327], [3.952, 9.093, 5.788], [10.152, 10.487, 9.714], [4.401, 7.62, 5.252], [2.312, 8.982, 5.83], [0.42, 6.954, 6.966], [4.927, 0.565, 11.748], [8.428, 6.353, 7.465], [5.414, 4.071, 9.091], [5.656, 6.439, 7.275], [5.086, 4.602, 12.588], [4.059, 3.789, 8.127], [4.111, 8.918, 17.803], [3.822, 8.586, 16.248], [7.812, 2.811, 9.999], [4.502, 2.638, 5.736], [7.608, 0.792, 7.667], [0.862, 3.185, 7.664], [8.03, 2.126, 8.539], [7.534, 7.621, 10.743], [0.356, 8.268, 11.218], [1.962, 3.085, 10.48], [9.959, 5.845, 7.705], [2.048, 3.235, 6.564], [8.356, 8.969, 10.657], [10.395, 0.1, 8.101], [6.87, 7.219, 9.34], [1.39, 3.783, 9.091], [3.802, 5.15, 5.931], [4.192, 9.833, 9.755], [5.398, 1.925, 17.692], [8.996, 0.065, 7.238], [3.065, 6.422, 15.015], [3.086, 2.057, 14.811], [0.916, 9.347, 7.84], [5.999, 1.698, 16.173], [6.11, 2.937, 10.1], [6.356, 7.768, 11.816], [6.688, 1.162, 6.351], [3.533, 6.736, 11.771], [2.917, 7.122, 7.448], [8.375, 6.348, 11.333], [6.161, 2.985, 20.135], [3.695, 2.683, 20.451], [7.418, 0.823, 19.062], [6.659, 0.337, 24.811], [7.024, 5.963, 17.296], [0.33, 5.898, 14.893], [8.588, 6.113, 23.17], [1.217, 3.604, 20.164], [5.515, 9.443, 18.292], [9.853, 4.073, 22.429], [3.438, 7.627, 21.259], [9.246, 0.467, 18.08], [1.854, 5.114, 16.03], [7.921, 3.818, 13.353], [2.455, 1.062, 19.173], [5.193, 6.958, 20.295], [0.031, 2.424, 21.436], [5.186, 5.913, 23.68], [8.947, 7.48, 20.99], [5.485, 2.514, 21.927], [3.933, 0.2, 20.597], [3.499, 9.505, 23.638], [5.936, 10.349, 20.007], [10.242, 6.044, 21.851], [7.525, 7.691, 22.464], [6.126, 6.15, 21.892], [7.089, 1.311, 13.465], [2.762, 2.525, 17.931], [6.571, 4.915, 24.654], [9.022, 2.32, 17.374], [0.291, 7.614, 22.934], [5.419, 9.956, 23.62], [2.14, 6.768, 19.453], [6.26, 8.598, 20.969], [7.332, 2.78, 22.721], [6.56, 6.898, 18.934], [2.94, 9.995, 18.019], [3.736, 5.33, 20.126], [1.91, 2.576, 22.555], [0.92, 8.029, 20.472], [2.663, 0.648, 22.383], [5.984, 7.984, 23.79], [8.693, 7.366, 17.419], [9.778, 7.736, 19.05], [1.243, 0.807, 20.772], [6.304, 0.369, 22.003], [4.544, 4.2, 22.657], [9.554, 1.921, 13.963], [3.432, 6.645, 24.182], [2.75, 4.106, 21.62], [5.641, 6.596, 15.858], [9.642, 7.429, 15.579], [8.467, 9.371, 23.082], [9.811, 0.905, 22.526], [2.549, 5.254, 17.932], [8.823, 2.5, 24.76], [0.017, 5.795, 19.651], [1.759, 5.739, 22.148], [4.379, 1.391, 23.207], [10.224, 3.928, 18.67], [0.721, 0.679, 18.108], [8.101, 1.029, 23.641], [9.557, 9.835, 16.433], [10.177, 9.384, 21.753], [8.225, 4.156, 23.855], [9.298, 2.559, 19.871], [0.959, 7.681, 17.85], [5.732, 4.509, 17.93], [2.382, 7.772, 22.938], [1.377, 9.703, 22.686], [7.169, 2.875, 18.426], [4.028, 3.806, 18.671], [8.324, 4.633, 18.283], [1.065, 0.991, 12.868], [6.903, 0.386, 15.986], [5.264, 2.348, 12.829], [4.495, 8.665, 11.99], [8.34, 10.28, 14.516], [8.774, 4.081, 10.18], [2.695, 3.521, 15.331], [6.959, 3.034, 16.082], [2.015, 0.876, 15.123], [3.819, 7.586, 18.684], [1.355, 9.764, 16.431], [9.469, 9.641, 19.695], [6.916, 6.114, 13.589], [4.82, 8.105, 13.925], [8.978, 3.627, 15.486], [8.301, 8.123, 14.323], [1.264, 7.003, 12.814], [4.731, 1.81, 15.083], [0.678, 8.523, 14.813]]}, "structure_after_r2SCAN": {"cell_angstrom": [10.5, 10.5, 30.0], "elements": "Si O O Si Si Si Si O O Si Si O Si O O O O O O Si O O Si O O O O Si O Si O Si O O O O O O Si O O O Si O Si O Si Si O Si O Si Si O O Si O O O O O O O Si O Si O O O O O O O O O O Hf O O O O O O Hf Hf O Hf Hf Hf Hf O Hf O O Hf Hf Hf O O O O O O Hf Hf O O O O O O O Hf O O Hf O O O O O Hf O Hf O O O O O O O Hf O Hf O Hf Hf O O O Hf O Hf Hf O Lu O Lu Lu Lu O O O O O Lu O Pm O Lu O Pm O O", "tags": "11100111110010101000110110011010100010101011100001110010100110110111010111121121121111111211121121112122112111212211122121112212122112112111221111111111111111111111", "positions_angstrom": [[8.203, 2.216, 12.857], [0.822, 2.393, 11.345], [3.027, 1.855, 10.047], [3.596, 3.694, 6.58], [5.059, 10.08, 8.4], [9.565, 5.382, 10.696], [4.099, 7.32, 15.066], [0.02, 4.078, 16.656], [9.743, 10.281, 12.404], [4.006, 5.25, 11.424], [6.963, 6.134, 8.167], [6.933, 4.547, 8.458], [9.826, 9.434, 10.99], [4.485, 0.013, 5.189], [2.828, 4.178, 11.222], [4.47, 0.942, 7.704], [2.504, 10.187, 11.676], [0.477, 1.61, 7.847], [4.698, 9.013, 7.252], [1.615, 8.083, 7.039], [8.021, 5.568, 15.406], [10.144, 6.02, 9.315], [4.222, 6.594, 6.533], [0.116, 5.236, 11.856], [4.879, 5.29, 10.032], [10.227, 4.294, 7.189], [6.672, 10.283, 8.566], [3.554, 0.529, 10.777], [3.101, 2.113, 13.136], [5.058, 1.201, 6.186], [8.205, 1.907, 11.261], [3.952, 9.093, 5.788], [10.115, 10.431, 9.708], [4.401, 7.62, 5.252], [2.312, 8.982, 5.83], [0.42, 6.954, 6.966], [4.908, 0.646, 11.642], [8.428, 6.353, 7.465], [5.404, 4.088, 9.09], [5.656, 6.439, 7.275], [5.012, 4.679, 12.58], [4.059, 3.789, 8.127], [3.832, 8.968, 17.666], [3.616, 8.435, 16.164], [7.793, 2.808, 9.986], [4.502, 2.638, 5.736], [7.608, 0.792, 7.667], [0.862, 3.185, 7.664], [8.03, 2.126, 8.539], [7.459, 7.581, 10.782], [0.328, 8.223, 11.232], [1.941, 3.063, 10.453], [9.959, 5.845, 7.705], [2.048, 3.235, 6.564], [8.297, 8.923, 10.712], [10.395, 0.1, 8.101], [6.859, 7.211, 9.343], [1.39, 3.783, 9.091], [3.802, 5.15, 5.931], [4.148, 9.817, 9.715], [5.284, 1.648, 17.582], [8.996, 0.065, 7.238], [2.854, 6.32, 14.801], [3.058, 1.94, 14.738], [0.916, 9.347, 7.84], [5.935, 1.538, 16.09], [6.098, 2.962, 10.109], [6.233, 7.685, 11.814], [6.688, 1.162, 6.351], [3.364, 6.715, 11.701], [2.917, 7.122, 7.448], [8.312, 6.307, 11.358], [5.799, 2.471, 19.976], [3.392, 2.933, 20.383], [7.294, 0.763, 18.903], [6.219, 0.486, 24.645], [6.694, 5.912, 17.121], [0.162, 5.793, 14.754], [8.149, 6.262, 23.005], [0.844, 3.698, 19.992], [5.21, 9.446, 18.259], [9.413, 4.222, 22.264], [3.027, 7.772, 21.14], [8.836, 0.345, 17.665], [1.67, 4.976, 15.849], [7.639, 3.704, 13.244], [1.986, 1.038, 18.95], [4.808, 7.273, 20.133], [-0.408, 2.576, 21.284], [4.747, 6.062, 23.515], [8.532, 7.625, 20.813], [5.026, 2.616, 21.794], [3.439, 0.368, 20.435], [3.06, 9.654, 23.473], [5.582, 10.72, 19.766], [9.798, 6.188, 21.706], [7.086, 7.84, 22.299], [5.673, 6.326, 21.711], [7.042, 1.184, 13.372], [2.502, 2.544, 17.892], [6.131, 5.064, 24.489], [8.813, 2.306, 17.31], [-0.149, 7.763, 22.769], [4.979, 10.105, 23.455], [1.744, 6.847, 19.35], [5.911, 8.817, 20.78], [6.893, 2.929, 22.555], [6.044, 6.838, 18.694], [2.713, 10.113, 17.73], [3.305, 5.494, 20.001], [1.471, 2.726, 22.39], [0.53, 8.125, 20.311], [2.223, 0.797, 22.217], [5.545, 8.133, 23.625], [8.294, 7.342, 17.245], [9.387, 7.785, 18.861], [0.777, 0.947, 20.59], [5.865, 0.518, 21.838], [4.105, 4.349, 22.492], [9.488, 1.97, 13.867], [2.993, 6.794, 24.017], [2.337, 4.268, 21.51], [5.439, 6.5, 15.527], [9.452, 7.311, 15.474], [8.028, 9.52, 22.916], [9.372, 1.054, 22.36], [2.262, 5.338, 17.744], [8.384, 2.65, 24.594], [-0.385, 5.884, 19.504], [1.32, 5.888, 21.982], [3.94, 1.54, 23.041], [9.892, 4.013, 18.532], [0.369, 0.582, 17.803], [7.661, 1.178, 23.476], [9.38, 9.602, 16.09], [9.758, 9.524, 21.553], [7.786, 4.305, 23.69], [8.774, 2.864, 19.805], [0.567, 7.725, 17.659], [5.44, 4.371, 17.881], [1.943, 7.921, 22.773], [0.938, 9.852, 22.521], [6.941, 2.846, 18.364], [3.618, 3.964, 18.591], [8.004, 4.657, 18.058], [1.028, 0.976, 12.793], [7.074, 0.372, 15.989], [5.246, 2.365, 12.784], [4.343, 8.616, 11.853], [8.299, 10.068, 14.193], [8.744, 4.076, 10.202], [2.7, 3.382, 15.363], [6.718, 2.988, 15.988], [1.933, 0.786, 14.984], [3.363, 7.738, 18.604], [1.124, 9.652, 16.235], [9.184, 9.689, 19.392], [6.842, 5.976, 13.462], [4.431, 8.233, 13.812], [8.763, 3.536, 15.405], [8.184, 7.931, 14.098], [1.194, 6.927, 12.83], [4.678, 1.542, 14.984], [0.531, 8.376, 14.595]]}, "notes_on_the_results": {"known_limit": "Where our DFT code holds a lanthanide's 4f shell in the core, it uses pslibrary's PAW files with an added f projector. That projector was set by agreement with VASP, so a repeat in VASP isn't wholly independent. "}, "run_times": ["melt and quench of 2 cells with the learned potential PET-MAD, 64 runs (164 atoms): 2,552 to 5,030 s each on 4 vCPUs (AMD EPYC, Intel Xeon).", "r²SCAN relaxation in our DFT code, 128 runs (164 atoms): 147 to 1,136 s each on 16 vCPUs (AMD EPYC, Intel Xeon).", "HSE06 single point in our DFT code, 4 runs (164 atoms): 464 to 1,301 s each on 16 vCPUs (AMD EPYC, Intel Xeon)."]}